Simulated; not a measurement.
{"step": "Ni(dmap)2* → Ni(CH3N(CH3)CH2C(CH3)O)(dmap)* + H*", "covered_by": "CH3*, 12 in the cell, or 7.3 a nm²", "abbreviations": {"dmap": "1-dimethylamino-2-propoxide, C5H12NO"}, "face": "NiAl(110)", "about": "Part of a network of reactions for the thermal atomic layer deposition of NiAl on itself. The slab was cut from the crystal at rev-vdW-DF2's lattice (a = 2.881 Å), and is 6.2 Å thick, with its lowest 50% of atoms held and Al and Ni outermost. In rev-vdW-DF2 it had the lowest surface energy of 8 endings of 5 low-index faces that aren't polar, each in its smallest cell, at chemical potentials midway between those of the film's equilibria with its two neighbouring solids. In rev-vdW-DF2's tests of this slab with Cl, CO and an adatom, a finer k-mesh than the energies' moved an energy of adsorption by up to 0.02 eV (1.2%), a wider cell (where the site was the same) by 0.01 eV (1.1%), and more held layers by 0.04 eV (2.9%), where the percentages are of those energies' mean size.", "method": "Plane-wave PAW DFT in our DFT code. rev-vdW-DF2 made the structures and vibrations, from starts that learned potentials proposed, and r²SCAN+rVV10, optB88-vdW and RPBE are single points on those structures. optB88-vdW is close kin to rev-vdW-DF2, so their agreement shows little. RPBE has no dispersion, so it binds large fragments too weakly, to the slab and to each other. A star marks what is adsorbed. Energies are electronic, with no zero-point energy unless they say so. PET-MAD ran with D3 dispersion. The slab is Al56Ni56, with its lowest 56 atoms held, in a cell of 1.64 nm² by 30 Å, with a dipole correction. Its k-mesh is 2×2 shifted for structures and 3×3 for energies, which are extrapolated from a Gaussian smearing of 0.2 eV. Each energy had a search for lower electronic states. rev-vdW-DF2's also tested for a magnet, and the other methods have spin only where it found one. In a bond or a structure the slab's atoms are marked (s) and the layer's (l), and z is from the slab's highest atom under the layer alone. Atoms count as bonded within 1.22 times the sum of their covalent radii plus 0.1 Å, and hollows of different stacking aren't told apart. Wavenumbers are with the slab held still, so by the reduced mass the stretch of a bond to one of its atoms is too low, by up to about half where that atom is much the lighter. The layer is held still too, so the stretch of a heavy atom's bond to one of its light atoms can be several times too low. The layer's copies are spectators, and whatever the equation names is added to them. Every structure has that same count, which stay whole on the slab but are arranged anew, and its energy is taken against the layer alone, as its own search arranged it, which needn't be the lowest way. What is added can squeeze the spectators into the rest of a small cell, which can cost more than on a wide face at this coverage. Only a metal atom that is added, bare or in a complex, may bond to spectators, and not if one of its ligands is their like. Any other bond to one counts as another species, and so as another step. Whether such a layer would form, or last at a process's temperature, isn't tested here. Each reactant and product is at its lowest found, in a cell of its own with the whole layer. But Ni(dmap)2* was sought by landing the free molecule, so a lower form may lie behind a barrier. A path may pass through such a form, and the values still count from the given one.", "the_layer_alone_in_rev-vdW-DF2": {"copies_by_their_bonds": {"C to 1 Al": 7, "C to 1 Al and 2 Ni": 5}}, "search": "The learned potential PET-MAD began 18 scans and 40 guesses with the bonds half made, tried tops in 64 further arrangements of the spectators, and refined the lowest. A further search put DFT's top on the clean face among the spectators. DFT tried only the lowest few paths, and a lower one may exist. Moves between sites, of the spectators too, are taken to be faster than the step.", "known_errors": ["Against 15 barriers of small molecules on Ru, Rh, Ir and NiAl, derived from measurements (three are those of functionals that match molecular beams, one of them RPBE), the mean absolute error was 0.41 eV (46% of the mean size) in rev-vdW-DF2, 0.50 (55%) in r²SCAN+rVV10, 0.35 (39%) in optB88-vdW and 0.16 (18%) in RPBE. On average rev-vdW-DF2 put the 7 from the gas 0.56 eV (77%) too low, the 5 splittings on the surface 0.29 eV (31%) too low and the 3 recombinations 0.28 eV (22%) too high. In rev-vdW-DF2, 29 differences between them of over 0.2 eV (0.87 on average) were 58% off, and 86% had the right sign. So rev-vdW-DF2 missed our pass mark (0.2 eV and 25%, with differences under 50% off and 85% right in sign). RPBE met it. Trends between faces are barely tested. No measured case had a halogen, a precursor or a large ligand, or was on Mo or a silicide.", "In all 26 whole reactions that were checked against tabulated enthalpies (of metal halides, carbonyls and RuO₄), all four methods put the way from the gaseous precursor to the film too far uphill, by a mean 1.6 to 1.9 eV a molecule (47% to 57% of the mean size). Their spread doesn't show this error, and how it's shared among the steps is unknown.", "That check is of clean faces. Among spectators only two values were checked, water's binding among O on Ru and CO's barrier to burning among O on Rh (with 0.44 of a layer, against the measured 0.5), and the mean absolute error was 0.18 eV (20% of the mean size) in rev-vdW-DF2, 0.33 (37%) in r²SCAN+rVV10, 0.18 (21%) in optB88-vdW and 0.27 (30%) in RPBE. These are too few for a pass.", "A lower arrangement may exist. A fragment that is no step's reactant has seldom had such a start.", "Of 161 random states and tops on covered faces, a search twice as long from another seed found one lower by over 0.1 eV for 29 (18%), by 1.12 eV at most, and only a higher one for 25. It found one for 1 of the 2 that had none.", "In 14 random cases with no spin in the narrower cells, VASP's r²SCAN+rVV10 gave the saddles' heights over their two ends within 0.008 eV of this program's on average (1.0% of their mean size), and 0.04 eV at worst."], "outcome": "The top is a saddle that was converged on DFT's forces, with a negative curvature along its mode. DFT relaxations from its two sides gave the structures before and after it. Those could stop at 0.05 eV/Å, so either may be a shelf and no true minimum.", "top_above_the_reactants_eV": {"covered": {"rev-vdW-DF2": 1.39, "r²SCAN+rVV10": 1.23, "optB88-vdW": 1.58, "RPBE": 2.1, "range": "0.87 eV, 55% of their mean size (0.35 eV without RPBE)"}, "clean": {"rev-vdW-DF2": 1.31, "r²SCAN+rVV10": 1.27, "optB88-vdW": 1.44, "RPBE": 1.71}}, "top_above_the_free_molecule_eV": {"covered": {"rev-vdW-DF2": 0.59, "r²SCAN+rVV10": 0.39, "optB88-vdW": 0.5, "RPBE": 2.47, "range": "2.08 eV, 211% of their mean size (0.20 eV without RPBE)", "signs": "agree"}, "clean": {"rev-vdW-DF2": -0.71, "r²SCAN+rVV10": -1.22, "optB88-vdW": -0.9, "RPBE": 1.42}}, "rise_of_the_top_from_the_clean_face_eV": {"rev-vdW-DF2": 1.31, "r²SCAN+rVV10": 1.61, "optB88-vdW": 1.39, "RPBE": 1.05, "range": "0.56 eV, 42% of their mean size (0.30 eV without RPBE)", "signs": "agree"}, "rates": {"about": "By transition-state theory, at kT/h over the highest in free energy of the top and the two sides, with no tunnelling, diffusion or count of equivalent paths. Where two fragments meet, a constant is per site, and is to be multiplied by both coverages. The adsorbate's atoms vibrate harmonically on a rigid slab, with imaginary modes and those under 50 cm⁻¹ raised to that, which understates the entropy of what is loosely bound. They leave out the layer's own vibrations and the entropy of its arrangements. The products apart have no energy here, so no rise to them is counted.", "°C": [200, 300, 400], "forward": {"rev-vdW-DF2_zero_point_change_to_the_top_eV": -0.21, "rev-vdW-DF2_prefactor_over_the_top_at_300_°C_per_s": "6.1e+12", "log10_rate_constant_per_s": {"rev-vdW-DF2": [0.2, 2.4, 4.1], "r²SCAN+rVV10": [1.8, 3.8, 5.2], "optB88-vdW": [-1.9, 0.8, 2.6], "RPBE": [-7.4, -3.8, -1.3], "range": [9.2, 7.6, 6.5], "range_without_RPBE": [3.7, 3.0, 2.6]}}, "from_the_gas": {"about": "Of an ideal gas that is trapped at every collision, and then either leaves or takes this step, on 15 sites a nm². It assumes a free way to where the path begins, which may be a ready hole in the layer, so the real chance may be orders of magnitude lower.", "collisions_per_site_and_s_at_10_Pa": [5000.0, 4500.0, 4200.0], "log10_chance_per_collision_if_the_way_in_is_free": {"rev-vdW-DF2": [-10.2, -9.2, -8.4], "r²SCAN+rVV10": [-8.0, -7.4, -6.9], "optB88-vdW": [-9.2, -8.3, -7.7], "RPBE": [-30.2, -25.7, -22.5], "range": [22.2, 18.3, 15.6], "range_without_RPBE": [2.2, 1.8, 1.5]}}}, "in_rev-vdW-DF2": {"apart": {"Ni(dmap)2*": "it lies clear of the slab"}, "along_the_path": {"before": {"eV_against_the_top_on_the_structures_mesh": -1.05, "parting_C6–H7_Å": 1.12, "bonded": "no bond to the slab"}, "top": {"eV_against_the_top_on_the_structures_mesh": 0.0, "parting_C6–H7_Å": 2.0, "bonded": "H to 1 Ni"}, "after": {"eV_against_the_top_on_the_structures_mesh": -0.24, "parting_C6–H7_Å": 3.11, "bonded": "H to 1 Ni"}}, "at_the_top": {"bonds_to_the_slab_Å": {"H7–Ni(s)": [1.6]}, "own_bonds_Å": {"C2–C6": 1.49, "Ni1–O8": 1.88, "C6–O8": 1.3, "C6–C9": 1.5, "Ni1–N12": 1.95, "C9–N12": 1.5, "N12–C13": 1.48, "N12–C17": 1.48, "C21–C25": 1.52, "Ni1–O27": 1.82, "C25–O27": 1.41, "C25–C28": 1.52, "Ni1–N31": 1.94, "C28–N31": 1.49, "N31–C32": 1.48, "N31–C36": 1.48}, "bader_charge_e": 0.13, "bader_charges_e": {"Ni1": 0.87, "C2": 0.03, "C6": 0.69, "O8": -1.08, "C9": 0.27, "N12": -0.9, "C13": 0.29, "C17": 0.29, "C21": 0.03, "C25": 0.56, "O27": -1.02, "C28": 0.28, "N31": -0.91, "C32": 0.3, "C36": 0.28}, "work_function_eV": {"the_layer_alone": 4.2, "with_it": 3.05}, "wavenumbers_cm-1": "170i 28 33 43 52 59 66 80 106 122 152 159 166 192 205 212 216 238 254 260 267 273 288 295 309 321 329 368 385 405 417 423 441 483 501 514 532 541 595 632 657 808 820 833 855 908 913 928 942 960 972 994 996 1002 1063 1069 1076 1085 1103 1122 1152 1165 1171 1195 1224 1228 1235 1253 1264 1291 1294 1309 1340 1346 1354 1357 1378 1386 1400 1404 1410 1411 1415 1420 1424 1430 1430 1436 1439 1441 1443 1446 1452 1457 2803 2870 2896 2908 2910 2911 2921 2921 2935 2966 2978 2986 3004 3018 3021 3023 3024 3029 3040 3058 3063 3064 3070", "to_the_nearest_spectators_Å": ["H10–H(l) 1.84", "H3–H(l) 2.01", "H37–H(l) 2.17"], "structure_Å": "Ni1 0.00 0.00 5.05; C2 3.42 -0.72 3.31; H3 3.88 0.25 3.07; H4 3.78 -1.48 2.59; H5 3.76 -1.00 4.32; C6 1.93 -0.62 3.28; H7 1.88 -0.43 1.29; O8 1.38 0.41 3.85; C9 1.05 -1.83 3.30; H10 0.26 -1.70 2.54; H11 1.58 -2.78 3.09; N12 0.35 -1.87 4.63; C13 1.25 -2.40 5.69; H14 2.16 -1.80 5.75; H15 1.52 -3.45 5.45; H16 0.72 -2.35 6.65; C17 -0.87 -2.70 4.56; H18 -0.61 -3.74 4.30; H19 -1.54 -2.29 3.80; H20 -1.37 -2.65 5.54; C21 -1.82 0.17 8.61; H22 -2.45 -0.73 8.69; H23 -2.29 0.98 9.19; H24 -0.83 -0.06 9.03; C25 -1.68 0.56 7.14; H26 -2.70 0.80 6.75; O27 -1.12 -0.50 6.40; C28 -0.78 1.77 6.95; H29 -1.25 2.72 7.27; H30 0.14 1.62 7.53; N31 -0.40 1.84 5.51; C32 0.72 2.79 5.33; H33 0.42 3.80 5.65; H34 1.58 2.46 5.93; H35 1.02 2.81 4.27; C36 -1.55 2.28 4.68; H37 -1.24 2.28 3.63; H38 -1.86 3.30 4.98; H39 -2.39 1.59 4.80; Ni(s) 2.18 -0.91 -0.20; H(l) -0.57 -3.01 1.54; H(l) 4.95 1.06 1.58; H(l) -0.54 2.03 1.59"}}, "notes": ["Ni(dmap)2* is bound differently on the clean face (O to 1 Al (×2)), so the two faces' values are of unlike states.", "In RPBE the reactant lies above the free molecule at this structure, so barriers and rates from that state mean little there."], "run_times": ["a search for a fragment's layers with the learned potential PET-MAD (208 atoms): 7,229 s on 16 vCPUs (AMD EPYC).", "anneals by molecular dynamics, and relaxations with a learned potential, and not DFT (160 atoms): 161 s on one shared H100.", "relaxations with a learned potential, and not DFT (160 atoms): 2 s on one shared H100.", "rev-vdW-DF2 relaxation of a slab in our DFT code, 4 runs (160 atoms): 158 to 343 s each on 16 vCPUs (AMD EPYC, Intel Xeon).", "rev-vdW-DF2 single point on a slab in our DFT code, with a search for lower electronic states, 3 runs (160 atoms): 78 to 674 s each on 16 vCPUs (AMD EPYC).", "a search for a fragment's poses with the learned potential PET-MAD (151 atoms): 1,405 s on 16 vCPUs (AMD EPYC).", "a search for a step's saddles with the learned potential PET-MAD, 3 runs (151 to 199 atoms): 1,856 to 3,312 s each on 16 vCPUs (AMD EPYC, Intel Xeon).", "a search for a fragment's poses among spectators with the learned potential PET-MAD (199 atoms): 1,010 s on 16 vCPUs (Intel Xeon).", "rev-vdW-DF2 search for a saddle and its ends in our DFT code, with the learned potential PET-MAD choosing the steps, 2 runs (199 atoms): 3,012 to 3,449 s each on 16 vCPUs (AMD EPYC).", "r²SCAN+rVV10 single point on a slab in our DFT code, with a search for lower electronic states, 2 runs (160 to 199 atoms): 412 to 1,317 s each on 16 vCPUs (AMD EPYC, Intel Xeon).", "optB88-vdW single point on a slab in our DFT code, with a search for lower electronic states, 2 runs (160 to 199 atoms): 155 to 414 s each on 16 vCPUs (AMD EPYC, Intel Xeon).", "RPBE single point on a slab in our DFT code, with a search for lower electronic states, 2 runs (160 to 199 atoms): 95 to 255 s each on 16 vCPUs (AMD EPYC, Intel Xeon).", "a run of our DFT code that needed more memory (199 atoms): 627 s on 16 vCPUs (Intel Xeon).", "rev-vdW-DF2 single point on a slab in our DFT code, with a search for lower electronic states (199 atoms): 681 s on 32 vCPUs (Intel Xeon).", "rev-vdW-DF2 force constants of an adsorbate by finite differences in our DFT code, 7 runs (199 atoms): 1,491 to 5,119 s each on 16 vCPUs (AMD EPYC, Intel Xeon)."]}